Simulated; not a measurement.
{"formula": "Y8P3NTe4", "space_group": "R-3m", "property": "relaxed structure and formation energy", "method": {"name": "r²SCAN", "program": "dft", "known_error": "On compounds other than oxides and halides in our tests, it missed measured formation enthalpies by 0.06 eV per atom and volumes by 1.6% on average. Its competing phases and elements may have used any of our builds. Put on one zero, their energies agreed within 0.13 meV per atom in nine of ten, but about one magnetic run in fifty ended in another state."}, "notes": ["A learned potential took the relaxation's first steps, and DFT finished it. No distortion of lower symmetry was looked for, except any that an order of spins or orbitals brings, so the crystal may be unstable against one.", "The values with spin–orbit coupling rest on a further run, with no atom moved. All the others leave it out.", "The hull is built from a list of measured and predicted phases of these elements, in the same method. Most of those were relaxed by a learned potential and then loosely by DFT, which in a few left the potential's cell as it was.", "In our tests the cohesive energies of 22 transition metals missed by 0.4 eV per atom on average, and a compound carries its elements' errors in proportion.", "The states at the Fermi level are averaged over about 0.1 eV.", "A label such as Y1 counts that element's sites, in the structure's order.", "Our list of phases has no other structure of this formula, so none was compared."], "values": {"formation_energy_eV_per_atom": -1.716, "energy_above_hull_meV_per_atom": 88, "cohesive_energy_eV_per_atom": 5.28, "band_gap_eV": 0.0, "states_at_fermi_level_per_eV_per_atom": 0.36, "unenhanced_sommerfeld_coefficient_mJ_per_K2_per_mol_of_atoms": 0.85, "density_g_per_cm3": 5.57, "volume_Å3_per_atom": 24.77, "magnetic_order": "none", "formation_energy_with_spin_orbit_eV_per_atom": -1.712, "band_gap_with_spin_orbit_eV": 0.0, "states_at_fermi_level_with_spin_orbit_per_eV_per_atom": 0.36, "dimensions_of_bonding": 3, "is_polar": false, "nearest_neighbours_Å": {"Y–N": 2.6, "Y–P": 2.76, "Y–Te": 3.09}, "neighbours": {"Y1": "3 P at 2.76 Å and 3 Te at 3.10 Å [YP₃Te₃ octahedron, angles 82 to 94°]", "Y2": "1 N at 2.60 Å, 2 P at 2.78 Å, 3 Te (2 at 3.09 and 1 at 3.25 Å) and 2 Y at 3.55 Å [YNP₂Te₃ octahedron, angles 79 to 97°]", "P": "6 Y (2 at 2.76 and 4 at 2.78 Å)", "N": "6 Y at 2.60 Å", "Te1": "6 Y at 3.25 Å", "Te2": "6 Y (4 at 3.09 and 2 at 3.10 Å)"}, "lowest_mixture_of_other_formulas": [{"formula": "Y2PTe", "space_group": "P6_3/mmc", "share_of_atoms": 0.688, "formation_energy_eV_per_atom": -1.819, "structure_is_by_analogy": true}, {"formula": "Y6PTe5", "space_group": "C2/m", "share_of_atoms": 0.188, "formation_energy_eV_per_atom": -1.647, "structure_is_by_analogy": true}, {"formula": "YN", "space_group": "Fm-3m", "share_of_atoms": 0.125, "formation_energy_eV_per_atom": -1.959, "structure_is_from": "the Materials Project"}], "energy_above_that_mixture_meV_per_atom": 88}, "structure": {"cell": {"a": 8.084, "c": 21.01}, "sites": [["Y", "6c", 0, 0, 0.2365], ["Y", "18h", 0.1565, 0.8435, 0.5665], ["P", "9d", 0.5, 0, 0.5], ["N", "3b", 0, 0, 0.5], ["Te", "3a", 0, 0, 0], ["Te", "9e", 0.5, 0, 0]], "relaxed_in": "r²SCAN", "before_relaxation": {"source": "a calculated one from the Alexandria database", "space_group": "R-3m", "cell": {"a": 8.082, "c": 21.112}, "sites": [["Y", "6c", 0, 0, 0.2364], ["Y", "18h", 0.1565, 0.8435, 0.5664], ["P", "9d", 0.5, 0, 0.5], ["N", "3b", 0, 0, 0.5], ["Te", "3a", 0, 0, 0], ["Te", "9e", 0.5, 0, 0]]}}, "notes_on_the_results": {"notes": ["Through its 3 P and 3 Te, Y1 shares edges with 12 Y, and corners with 6 Y (Y–P/Te–Y 180°). Through its 2 P, 1 N and 3 Te, Y2 shares edges with 12 Y, and corners with 6 Y (Y–N/P/Te–Y 180°).", "The formation energy is relative to hcp Y (ferromagnetic in r²SCAN, unlike the real metal; the moments lower that metal by about 40 meV per Y atom), black P (measured enthalpies usually start from red P or else from white P, which lies higher), N₂ molecules and trigonal Te.", "No lower state came from starting with parallel spins."]}, "run_times": {"relaxation_and_ground_state": ["The learned potential PET-MAD, first guess at the structure, which DFT may not use (16 atoms): 21 s on 4 vCPUs (AMD EPYC).", "r²SCAN single point, 2 runs (16 atoms): 14 s (108 k-points, light settings) and 28 s (3×3×3 k-mesh, spin-polarised) on 4 vCPUs (Intel Xeon).", "r²SCAN single point, 3 runs (16 atoms): from 13 s (108 k-points, spin-polarised, light settings) to 29 s (700 k-points) on 16 vCPUs (Intel Xeon), summing to 58 s.", "r²SCAN relaxation (16 atoms, 100 k-points, 5 steps): 12 s on 16 vCPUs (Intel Xeon).", "r²SCAN single point with band energies (16 atoms, 5×5×5 k-mesh, bands at 65 k-points): 16 s on 16 vCPUs (Intel Xeon).", "r²SCAN single point with density of states (16 atoms, 4×4×4 k-mesh, 8×8×8 k-mesh for the density of states): 13 s on 16 vCPUs (Intel Xeon).", "r²SCAN+SOC single point with density of states (16 atoms, 4×4×4 k-mesh, 8×8×8 k-mesh for the density of states): 43 s on 16 vCPUs (Intel Xeon).", "Together these used 42 vCPU-minutes."]}}